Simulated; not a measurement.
{"formula": "K2Ac2Zr3O10", "space_group": "I4/mmm", "property": "spin–orbit splittings at the band edges", "method": {"name": "r²SCAN with spin–orbit coupling", "program": "dft", "known_error": "In our tests on 11 semiconductors with no atom heavier than tellurium, r²SCAN's split-off energies were typically 5% under the measured ones (in Carrier and Wei, arXiv:cond-mat/0403409), while its gaps are usually too narrow, and its spin splittings have had only one test against measurement (Sakano et al., arXiv:1205.3005)."}, "notes": ["The bands, and so the gap, were made self-consistent with spin–orbit coupling, with no atom moved.", "The crystal has an inversion, which with time reversal keeps every level twofold, so no band's spins are split.", "Coordinates of k are in the reciprocal axes of the conventional cell.", "The remaining notes are on the crystal's structure and ground state.", "The gap in r²SCAN is typically 20 to 30% too narrow, by our tests."], "values": {"r²SCAN_gap_without_the_coupling_eV": 3.92, "r²SCAN_gap_with_the_coupling_eV": 3.92, "valence_top_at": "near k = (0.14, 0.14, 0)", "conduction_bottom_at": "Γ", "valence_spin_splitting_meV": 0, "valence_spin_splitting_coefficient_α_eV_Å": 0, "conduction_spin_splitting_meV": 0, "conduction_spin_splitting_coefficient_α_eV_Å": 0}, "structure": {"cell": {"a": 4.111, "c": 31.33}, "sites": [["K", "4e", 0, 0, 0.2876], ["Ac", "4e", 0, 0, 0.4271], ["Zr", "2a", 0, 0, 0], ["Zr", "4e", 0, 0, 0.1418], ["O", "4c", 0, 0.5, 0], ["O", "4e", 0, 0, 0.066], ["O", "4e", 0, 0, 0.2027], ["O", "8g", 0, 0.5, 0.1262]], "relaxed_in": "r²SCAN", "starting_structure": "a guess, made by putting other elements into another crystal's structure, and relaxing or resizing it with learned potentials"}, "ground_state": {"method": "r²SCAN", "program": "dft", "energy_above_hull_meV_per_atom": 0, "magnetic_order": "none"}, "notes_on_the_results": {"notes": ["Without the coupling, neither edge is a threefold level that lies clear of the other bands, so no split-off energy is given."]}, "run_times": {"this_property": ["r²SCAN+SOC single point with band energies (17 atoms, 49 k-points, with a search for the band edges over many further k-points): 1.8 min on 16 vCPUs (AMD EPYC)."]}}